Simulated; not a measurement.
{"formula": "W2RuB2", "space_group": "Immm", "property": "magnetic ordering temperature, exchange couplings and magnons", "method": {"name": "r²SCAN linear response, with a classical Monte Carlo", "program": "The DFT code and UppASD 6.0.2"}, "notes": ["The spins are turned slightly, with all the electrons free to relax, and the energy is mapped on E = −Σ J e·e over pairs of unit vectors, so a positive J favours parallel spins.", "The model leaves out anisotropy, which can hold a collinear order against a small gain.", "The Curie–Weiss temperature is much rougher than an ordering temperature, and can have the wrong sign where couplings compete.", "A coupling's neighbours are the number of such pairs that an atom of its first site has, on average.", "The values leave out spin–orbit coupling."], "caution": "Some of these results are doubtful; see the notes after them.", "values": {"neel_temperature_K": null, "mean_field_temperature_K": null, "curie_weiss_temperature_K": 105, "model_keeps_the_order": false, "magnon_bandwidth_meV": null, "mean_spins_with_what_they_induce_μB": {"Ru": 0.31}, "chief_couplings": [{"pair": "Ru–Ru", "distance_Å": 3.12, "neighbours": 2, "spins": "parallel", "J_meV": 11.4}, {"pair": "Ru–Ru", "distance_Å": 4.81, "neighbours": 2, "spins": "opposed", "J_meV": -1.0}, {"pair": "Ru–Ru", "distance_Å": 6.24, "neighbours": 2, "spins": "parallel", "J_meV": 3.6}, {"pair": "Ru–Ru", "distance_Å": 6.44, "neighbours": 8, "spins": "half opposed", "J_meV": -0.38}, {"pair": "Ru–Ru", "distance_Å": 9.36, "neighbours": 2, "spins": "parallel", "J_meV": 1.0}, {"pair": "Ru–Ru", "distance_Å": 9.36, "neighbours": 8, "spins": "half opposed", "J_meV": 0.1}]}, "structure": {"cell": {"a": 3.118, "b": 4.808, "c": 7.432}, "sites": [["W", "4i", 0, 0, 0.304], ["Ru", "2b", 0, 0.5, 0.5], ["B", "4g", 0, 0.3154, 0]], "relaxed_in": "r²SCAN", "starting_structure": "a calculated one from the Alexandria database"}, "ground_state": {"method": "r²SCAN", "program": "dft", "energy_above_hull_meV_per_atom": 18, "magnetic_order": "antiferromagnetic"}, "notes_on_the_results": {"notes": ["No d or f shell in it has a moment of over 0.25 μB, so the model takes the atoms with the largest moments for its spins. Such moments needn't act as rigid spins, so its temperatures may be far off.", "In this calculation it is a metal.", "All of one atom's couplings add up to: Ru +35.8 meV. In such a sum each counts as positive where it favours this order. The model fades them out between 12 and 24 Å, and each sum is of the faded ones, though the chief couplings are given whole. In the model, parallel spins lie 4.0 meV per spin above this order, with the structure held.", "Cooled in UppASD, the model ends in a spiral or canted state, 0.35 meV per spin below this order. That gain is 2.0% of the cooled state's energy. In that state the Ru–Ru pairs at 4.81 Å that are opposed in this order have a mean cosine of −0.63, and the Ru–Ru pairs at 6.44 Å that are parallel in this order have a mean cosine of +0.31.", "In a classical Monte Carlo (UppASD) the cooled state orders at 61 K, against 139 K in mean field. Since that state isn't the collinear order that was calculated, neither of its temperatures is given as a value. Moments this small change their size as they turn, which the model leaves out, so the temperatures may be wrong by a factor of two or more.", "The response is on a k-mesh of 960 points, with a smearing of 0.1 eV.", "A metal's distant couplings converge slowly. In our test on 142 metals of up to 16 atoms, by the force theorem, a k-mesh 1.5 times as fine, with the couplings faded out by 36 Å, changed the mean-field temperature by a median 1%. It changed those stiffnesses and magnon speeds that we would give as values by a median 3%, and one in ten by over 14%, and it reversed the order's stability against small turns in 9 of the metals.", "The remaining notes are on the crystal's structure and ground state.", "The crystal lies 18 meV per atom above another structure of this formula, one built by analogy with a form of Mo₂RuB₂, in space group Pnnm.", "DFT often gives a metal weak moments that the real one lacks, so this one's may not be real."]}, "run_times": {"this_property": ["r²SCAN single point (10 atoms, 135 k-points, spin-polarised, light settings): 7 s on 4 vCPUs (AMD EPYC).", "r²SCAN single point with exchange couplings (10 atoms, 960 k-points, spin-polarised): 14 min on 8 vCPUs (Intel Xeon).", "UppASD, classical Heisenberg Monte Carlo temperature scan with the model's ground state (2 spins and 1,024 couplings per cell, supercells of some thousands of spins): 11 min on 2 vCPUs (AMD EPYC).", "Together these used 2.2 vCPU-hours."]}}